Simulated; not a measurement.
{"material": "perovskite SrTiO₃ with 2 Nb for Ti and 1 Sr vacancy in 8 formula units, in the lowest arrangement found, stress-free", "wanted": "its permittivity, soft modes and gap, as a capacitor's dielectric", "series": ["perovskite SrTiO₃ with n times 2 Nb for Ti and 1 Sr vacancy, in the lowest arrangement found, stress-free: the share changes", "perovskite SrTiO₃ with 2 M for Ti and 1 Sr vacancy in 8 formula units, in the lowest arrangement found, stress-free: M changes", "perovskite ATiO₃ with 2 Nb for Ti and 1 A vacancy in 8 formula units, in the lowest arrangement found, stress-free: A changes", "perovskite SrMO₃ with 2 Nb for M and 1 Sr vacancy in 8 formula units, in the lowest arrangement found, stress-free: M changes"], "method": "Plane-wave PAW DFT in VASP 6.6.1 (a patched build, r10), at 0 K and without spin, in a neutral periodic cell, Sr₇Ti₆Nb₂O₂₄. It has a cutoff of 600 eV, mostly the GW potentials, a correction for Pulay stress, and 8 k-points, moved a quarter of a step off Γ. The learned potential PET-MAD relaxed all 3 distinct arrangements of the added and missing atoms. It then searched for distortions from 40 shaken starts, and PBEsol relaxed its lowest 3 minima and went on from the lowest. Each functional relaxed the atoms and the lattice itself, and went on downhill wherever a vibration at Γ was unstable, alone or with a strain, whose stiffness was taken from the learned potential. So only distortions with this cell's period were tried. PBEsol then relaxed the cell again from forms in which some or all of its oppositely polarised chains of octahedra were made parallel. None ended in another form of this phase that was clearly lower. Force constants are by central differences: along all 114 directions in PBEsol, and along the soft and polar ones (19 in r²SCAN+rVV10 and 25 in the LDA) in the others, with PBEsol's between the rest. Optical permittivities and Born charges are by perturbation theory, which VASP doesn't have for meta-GGAs. So each permittivity that is labelled r²SCAN+rVV10 has that functional's structure and forces, but PBEsol's optical part and Born charges on that structure. For fields of 1 MV/cm, the atoms are relaxed at fixed strain under the field's forces on their zero-field Born charges, with the symmetry that the field leaves. Gaps are on a finer mesh through Γ. A hybrid's is for the r²SCAN+rVV10 structure, as PBEsol's gap there plus the hybrid's change from it on a coarse mesh. The dielectric-dependent hybrid is PBE0 with its share of exact exchange set to 1 over PBEsol's mean optical permittivity there.", "definitions": "Permittivities are relative and at fixed strain, for one domain with classical ions at 0 K, and have no part from moving walls, hopping defects or carriers. a, b and c are the conventional axes of the ideal perovskite structure, as this cell deforms them. Where it shears them, values along a, b and c are along the three perpendicular directions that lie nearest to them. A mean is a third of the trace. A numerical range is for every force constant being 0.1 eV/Å² stiffer or softer, and a permittivity is given as over a value where a direction that carries a dipole is too flat to resolve. The permittivity between two fields is the change in electric displacement over the change in field, each applied to the relaxed cell. An axis's soft mode is the lowest transverse vibration that gives at least a tenth of the ions' permittivity along it, or else the one that gives most. Where several give about a tenth, a slight change in the forces can change which that is. A negative frequency is an imaginary one. A polar distortion is one that allows a polarisation which the ions on their ideal sites wouldn't, and may be only a dopant's off-centring. Shifts are from the nearest ideal sites, less the anions' mean shift. Their polarisation has no part from the electrons, and includes that of the atoms that move around a dopant or vacancy, which isn't ferroelectricity. Space groups hold within 0.012 Å, and coordinations are Hoppe's effective ones. A cell's framework is the bonds of the cations on Ti's sites, up to 1.3 times each one's mean length. The cell counts as its phase while it keeps most of the ideal framework's bonds, gains few others, and keeps roughly its shape, so it may be tilted, distorted, or rebuilt around a dopant.", "known_errors": ["Against measurements, where the first method is judged by marks that were set beforehand. In these checks alone, a cell with any polar distortion counts as having a 1/ε of 0, since none of the measured crystals is ferroelectric.", "1/ε of titanates and KTaO₃ at room temperature, in r²SCAN+rVV10, PBEsol and the LDA: 5 values are off by a mean 46%, 61% and 32%, or with signs −43%, −61% and −12% (mark 20%). That misses. Scored again afterwards, with each polar cell's own permittivity: 5 values are off by a mean 36%, 42% and 32%, or with signs −33%, −41% and −12%.", "1/ε of rutile, titanates and BaZrO₃ under 50 K, in r²SCAN+rVV10, PBEsol and the LDA: 6 values are off by a mean 32%, 49% and 31%, or with signs −27%, −49% and −2.7% (mark 20%). That misses.", "1/ε between undoped oxides or their axes, in r²SCAN+rVV10, PBEsol and the LDA: 20 changes are off by 23%, 24% and 26% of their mean size (mark 50%); the sign is right in 20, 20 and 20 of 20 (mark 80%). That passes. Scored again afterwards, with each polar cell's own permittivity: 20 changes are off by 24%, 26% and 26% of their mean size; the sign is right in 20, 19 and 20 of 20.", "1/ε with doping or alloying, in rutile, perovskites and MgO, where Al in rutile has only a sign, in r²SCAN+rVV10, PBEsol and the LDA: 7 changes are off by 132%, 122% and 136% of their mean size (mark 50%); the sign is right in 8, 5 and 7 of 10 (mark 80%). That misses. Scored again afterwards, with each polar cell's own permittivity: 7 changes are off by 62%, 72% and 63% of their mean size; the sign is right in 8, 6 and 7 of 10.", "Whether a crystal, alloy or strained film is ferroelectric when cold, in r²SCAN+rVV10, PBEsol and the LDA: it's right in 17, 15 and 17 of 19 (mark 80%). That passes.", "SrTiO₃'s permittivity between ±1 MV/cm at room temperature, from a fit that is probably extrapolated, and which of two directions in rutile a field lowers more, in r²SCAN+rVV10, PBEsol and the LDA: 1 value is off by 39%, 54% and 17%, or with signs 39%, 54% and 17% (mark 30%); the sign is right in 1, 1 and 1 of 1 (mark 100%). That misses.", "Undoped oxides' soft modes at room temperature, in r²SCAN+rVV10, PBEsol and the LDA: 11 values are off by a mean 17%, 27% and 15%, or with signs −14%, −27% and −9% (mark 15%). That misses.", "Undoped oxides' lattice constants at room temperature, in r²SCAN+rVV10, PBEsol and the LDA: 12 values are off by a mean 0.2%, 0.3% and 1.2%, or with signs −0.2%, −0.3% and −1.2% (mark 0.5%). That passes.", "Undoped oxides' optical permittivity, which for the first method is PBEsol's on its structure, in r²SCAN+rVV10, PBEsol and the LDA: 7 values are off by a mean 15%, 16% and 15%, or with signs 15%, 16% and 15% (mark 10%). That misses.", "Undoped oxides' gaps, mostly optical ones, in HSE06, the dielectric-dependent hybrid, r²SCAN+rVV10, PBEsol and the LDA: 18 values are off by a mean 8%, 6%, 29%, 42% and 40%, or with signs −2.6%, 3.0%, −29%, −42% and −40% (mark 10%); 11 changes are off by 38%, 20%, 38%, 48% and 43% of their mean size (mark 50%); the sign is right in 10, 11, 10, 9 and 10 of 11 (mark 80%). That passes.", "Undoped SrTiO₃ is slightly ferroelectric here in r²SCAN+rVV10 and PBEsol, but not in the LDA, so a change that undoes this can raise its permittivity. The real crystal isn't polar even when cold, because of its ions' quantum motion, which is left out here.", "A ferroelectric cell's permittivity is that of one frozen domain. So a dopant or strain that makes it more polar can lower it here, and yet raise it at room temperature, by bringing the Curie point nearer. No such permittivity has a check against measurements.", "A finer k-mesh moved a soft mode's force constant by up to 0.1 eV/Å² in rutile, anatase and SrTiO₃, which is about 3% of a permittivity of 100, and 30% of one of 1,000. Equivalent axes can differ by as much. Four cases were repeated whole on finer meshes, which moved their gaps by under 1%.", "In the first 63 repeats in Quantum ESPRESSO, with other potentials, PBEsol's 1/ε differed by a median 3%. Soft crystals differed more: KTaO₃'s permittivity was about 330 here and 2,500 there, and BaO's 109 and 75.", "A doped cell is one arrangement, and not an average over them. So the arrangement, and the cell's shape, can decide the sign of a change, and of a trend with the share.", "The learned potential slightly favours polar forms. Of the first 135 cells that were searched again from another seed, two ended lower, by 1 and 4 meV per formula unit. "], "doubts": ["Some of these results are doubtful; see the notes after them."], "static_permittivity_along_a_b_c": {"r²SCAN+rVV10": [360, 81.8, 345], "PBEsol": [475, 76.8, 440], "LDA": [228, 70.8, 204]}, "mean_static_permittivity": {"r²SCAN+rVV10": 262, "PBEsol": 330, "LDA": 167}, "principal_static_permittivities": {"r²SCAN+rVV10": [81.8, 269, 436], "PBEsol": [76.8, 338, 580], "LDA": [70.8, 182, 250]}, "optical_permittivity_along_a_b_c": {"PBEsol on the r²SCAN+rVV10 structure": [6.11, 5.87, 6.08], "PBEsol": [6.12, 5.84, 6.08], "LDA": [6.19, 5.97, 6.14]}, "along a (the most polarisable axis in PBEsol)": {"static_permittivity's_numerical_range": {"r²SCAN+rVV10": [305, 457], "PBEsol": [372, 800], "LDA": [203, 281]}, "permittivity_between_fields_of_±1_MV_per_cm": {"r²SCAN+rVV10": 205, "PBEsol": 220, "LDA": 172}, "polarisation_gained_in_each_field_uC_per_cm2": {"r²SCAN+rVV10": [18.06, 18.06], "PBEsol": [19.38, 19.38], "LDA": [15.1, 15.1]}, "energy_stored_in_each_field_J_per_cm3": {"r²SCAN+rVV10": [7.38, 7.38], "PBEsol": [7.01, 7.01], "LDA": [6.51, 6.51]}}, "soft_mode_along_a_b_c_per_cm": {"r²SCAN+rVV10": [57, 80, 57], "PBEsol": [46, 128, 46], "LDA": [52, 149, 88]}, "its_share_of_the_ions'_permittivity": {"r²SCAN+rVV10": [0.38, 0.13, 0.14], "PBEsol": [0.47, 0.11, 0.11], "LDA": [0.14, 0.16, 0.42]}, "the_cell's_lowest_and_highest_optical_vibration_per_cm": {"PBEsol": [46, 851]}, "gap_eV": {"r²SCAN+rVV10": 2.29, "PBEsol": 1.91, "LDA": 1.92, "HSE06": 3.36, "dielectric-dependent hybrid": 3.36}, "dielectric-dependent_hybrid's_share_of_exact_exchange": 0.166, "space_group": {"r²SCAN+rVV10": "P2, whose arrangement is itself polar", "PBEsol": "P2, whose arrangement is itself polar", "LDA": "P2, whose arrangement is itself polar"}, "a_b_c_A": {"r²SCAN+rVV10": [3.9, 3.948, 3.891], "PBEsol": [3.892, 3.947, 3.882], "LDA": [3.856, 3.909, 3.847]}, "angles_deg": {"r²SCAN+rVV10": [90.0, 89.9, 90.0], "PBEsol": [90.0, 89.9, 90.0], "LDA": [90.0, 89.8, 90.0]}, "volume_per_formula_unit_A3": {"r²SCAN+rVV10": 59.9, "PBEsol": 59.63, "LDA": 58.0}, "mean_polar_shift_of_Ti_along_a_b_c_A": {"r²SCAN+rVV10": [0.0, -0.101, 0.0], "PBEsol": [0.0, -0.107, 0.0], "LDA": [0.0, -0.088, 0.0]}, "polarisation_of_the_ions'_shifts_by_formal_charges_uC_per_cm2": {"r²SCAN+rVV10": 11.2, "PBEsol": 12.5, "LDA": 10.1}, "mean_angle_at_the_anions_that_join_octahedra_deg": {"r²SCAN+rVV10": 169.9, "PBEsol": 169.2, "LDA": 168.8}, "what_explains_them_in_r²SCAN+rVV10": {"by_element": {"Sr": {"mean_bond_A": 2.72, "shortest_bond_A": 2.594, "coordination": 11.1, "largest_shift_A": 0.2, "mean_PBEsol_born_charge_along_a_b_c_e": [2.51, 2.59, 2.49]}, "Nb": {"mean_bond_A": 1.972, "shortest_bond_A": 1.899, "coordination": 5.9, "largest_shift_A": 0.1, "mean_PBEsol_born_charge_along_a_b_c_e": [8.16, 8.05, 7.98]}, "Ti": {"mean_bond_A": 1.947, "shortest_bond_A": 1.835, "coordination": 5.8, "largest_shift_A": 0.16, "mean_PBEsol_born_charge_along_a_b_c_e": [7.21, 6.62, 7.21]}, "O": {"largest_shift_A": 0.34, "mean_PBEsol_born_charge_along_a_b_c_e": [-3.21, -3.08, -3.19]}}, "framework's_bonds": {"ideal": 48, "lost": 0, "new": 0}, "valence_edge": {"over_the_mean_potential_at_the_oxygen_cores_eV": 122.37, "elements'_shares": {"O": 0.98}}, "conduction_edge": {"over_the_mean_potential_at_the_oxygen_cores_eV": 124.66, "elements'_shares": {"Ti": 0.66, "Nb": 0.28}}}, "changes": {"from": "perovskite SrTiO₃, stress-free", "1000 over the mean static permittivity": {"r²SCAN+rVV10": 2.3, "PBEsol": -0.1, "LDA": 4.5, "methods_agree_on_the_sign": "too close to tell"}, "the permittivity between fields of ±1 MV/cm along the most polarisable axis": {"r²SCAN+rVV10": -34.0, "PBEsol": -47.0, "LDA": -23.0, "methods_agree_on_the_sign": "yes"}, "the gap, in eV": {"r²SCAN+rVV10": -0.09, "PBEsol": -0.21, "LDA": -0.06, "HSE06": -0.13, "dielectric-dependent hybrid": -0.06, "methods_agree_on_the_sign": "yes"}}, "r²SCAN+rVV10_structure": {"cell_A": [[7.799, 0.0, 0.01], [0.0, 7.897, 0.0], [0.01, 0.0, 7.781]], "fractional_positions": {"Sr": "0.0000 0.9862 0.0000; 0.0000 0.9868 0.5000; 0.0000 0.5095 0.0000; 0.0000 0.5081 0.5000; 0.5000 0.9787 0.0000; 0.5000 0.9903 0.5000; 0.5000 0.5077 0.5000", "Nb": "0.2592 0.2530 0.2410; 0.7408 0.2530 0.7590", "Ti": "0.2444 0.2414 0.7463; 0.2516 0.7460 0.2486; 0.2546 0.7346 0.7543; 0.7556 0.2414 0.2537; 0.7454 0.7346 0.2457; 0.7484 0.7460 0.7514", "O": "0.2060 0.2516 0.9983; 0.9993 0.2508 0.2881; 0.2483 0.0028 0.2478; 0.2863 0.2514 0.5006; 0.0007 0.2508 0.7119; 0.2486 0.0069 0.7509; 0.2492 0.7584 0.0002; 0.0006 0.7530 0.2445; 0.2422 0.5028 0.2590; 0.2435 0.7562 0.4990; 0.9994 0.7530 0.7555; 0.2426 0.5029 0.7402; 0.7940 0.2516 0.0017; 0.5017 0.2450 0.2194; 0.7514 0.0069 0.2491; 0.7137 0.2514 0.4994; 0.4983 0.2450 0.7806; 0.7517 0.0028 0.7522; 0.7508 0.7584 0.9998; 0.4995 0.7594 0.2622; 0.7574 0.5029 0.2598; 0.7565 0.7562 0.5010; 0.5005 0.7594 0.7378; 0.7578 0.5028 0.7410"}}, "notes_on_the_results": {"doubts": ["In r²SCAN+rVV10 and PBEsol a vibration that carries a dipole is so soft that the static permittivity along a (the most polarisable axis in PBEsol) is uncertain by more than 20%.", "In r²SCAN+rVV10, PBEsol and the LDA the cell is polar, so its permittivity may be a frozen ferroelectric's, and far from that at room temperature."]}, "run_times": ["a search with the learned potential PET-MAD (39 atoms): 332 s on 16 vCPUs (AMD EPYC).", "PBEsol relaxation in VASP, 12 runs (39 atoms): 297 to 899 s each on 32 vCPUs (AMD EPYC, Intel Xeon).", "PBEsol forces on displaced atoms in VASP, 7 runs (39 atoms): 1,310 to 2,941 s each on 32 vCPUs (AMD EPYC, Intel Xeon).", "r²SCAN+rVV10 relaxation in VASP (39 atoms): 1,373 s on 32 vCPUs (AMD EPYC).", "PBEsol permittivity and Born charges by perturbation theory in VASP, 2 runs (39 atoms): 1,340 to 1,687 s each on 32 vCPUs (AMD EPYC).", "r²SCAN+rVV10 forces on displaced atoms in VASP, 4 runs (39 atoms): 872 to 1,030 s each on 32 vCPUs (AMD EPYC, Intel Xeon).", "r²SCAN+rVV10 relaxation under constant forces in VASP, 3 runs (39 atoms): 1,022 to 1,449 s each on 32 vCPUs (AMD EPYC).", "PBEsol relaxation under constant forces in VASP (39 atoms): 950 s on 32 vCPUs (AMD EPYC).", "LDA relaxation in VASP (39 atoms): 291 s on 32 vCPUs (Intel Xeon).", "LDA forces on displaced atoms in VASP, 4 runs (39 atoms): 164 to 977 s each on 32 vCPUs (AMD EPYC, Intel Xeon).", "LDA permittivity and Born charges by perturbation theory in VASP (39 atoms): 1,963 s on 32 vCPUs (AMD EPYC).", "LDA relaxation under constant forces in VASP (39 atoms): 555 s on 32 vCPUs (AMD EPYC).", "r²SCAN+rVV10 levels on a fine mesh in VASP (39 atoms): 723 s on 32 vCPUs (AMD EPYC).", "PBEsol levels on a fine mesh in VASP, 2 runs (39 atoms): 545 to 579 s each on 32 vCPUs (AMD EPYC).", "LDA levels on a fine mesh in VASP (39 atoms): 464 s on 32 vCPUs (AMD EPYC).", "HSE06 single point in VASP (39 atoms): 1,161 s on 32 vCPUs (AMD EPYC).", "dielectric-dependent hybrid single point in VASP (39 atoms): 757 s on 32 vCPUs (AMD EPYC)."]}